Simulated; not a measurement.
{"formula": "Cu5Zn3", "space_group": "Cmmm", "property": "Bader charges", "method": {"name": "r²SCAN, with Bader's analysis of the density", "program": "our DFT code", "known_error": "In our tests on over 100 crystals, our DFT code's and VASP's mean charges of an element differed by 0.01 e in the median, and by about 0.3 e at most, in perchlorates, where our DFT code's match a calculation with all the electrons."}, "notes": ["A Bader charge is not an oxidation state: in a salt it's usually smaller, and in an alloy it also counts how the atoms share the space.", "Our own script averages the atoms' charges, and gives any maximum of the density on a bond between two like atoms of a non-metal or metalloid to those atoms.", "Electrons between the atoms, as in an electride, count as an atom's unless the density has a maximum there."], "structure": {"cell": {"a": 7.035, "b": 7.452, "c": 3.719}, "sites": [["Cu", "2a", 0, 0, 0], ["Cu", "4e", 0.25, 0.25, 0], ["Cu", "4h", 0.2533, 0, 0.5], ["Zn", "2b", 0.5, 0, 0], ["Zn", "4j", 0, 0.2414, 0.5]], "relaxed_in": "r²SCAN", "starting_structure": "a calculated one from the Alexandria database"}, "values": {"mean_charges_e": {"Cu": -0.11, "Zn": 0.18}, "mean_basin_volumes_Å3": {"Cu": 12.3, "Zn": 12.0}}, "ground_state": {"method": "r²SCAN", "program": "our DFT code", "energy_above_hull_meV_per_atom": 5, "magnetic_order": "none"}, "run_times": {"this_property": ["Our DFT code, r²SCAN single point with Bader charges (8 atoms, 900 k-points): 35 s on 4 vCPUs (AMD EPYC)."]}}